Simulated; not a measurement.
{"formula": "V2ZnGa", "space_group": "P4/mmm", "property": "relaxed structure and formation energy", "method": {"name": "r²SCAN", "program": "dft", "known_error": "On magnetic metals in our tests, it missed measured formation enthalpies by 0.08 eV per atom and volumes by 2% on average. Its competing phases and elements may have used any of our builds. Put on one zero, their energies agreed within 0.13 meV per atom in nine of ten, but about one magnetic run in fifty ended in another state."}, "notes": ["A learned potential took the relaxation's first steps, and DFT finished it. No distortion of lower symmetry was looked for, except any that an order of spins or orbitals brings, so the crystal may be unstable against one.", "The hull is built from a list of measured and predicted phases of these elements, in the same method. Most of those were relaxed by a learned potential and then loosely by DFT, which in a few left the potential's cell as it was.", "In our tests the cohesive energies of 22 transition metals missed by 0.4 eV per atom on average, and a compound carries its elements' errors in proportion.", "The states at the Fermi level are averaged over about 0.1 eV.", "The formation energy is relative to bcc V, hcp Zn and α-Ga.", "Our list of phases has no other structure of this formula, so none was compared.", "r²SCAN can give a metal moments that are too large, or that the real one lacks, and can choose the wrong order.", "r²SCAN's large moments on V made several metals' volumes over 5% too large in our tests."], "structure": {"cell": {"a": 3.749, "c": 3.993}, "sites": [["V", "2e", 0, 0.5, 0.5], ["Zn", "1a", 0, 0, 0], ["Ga", "1c", 0.5, 0.5, 0]], "relaxed_in": "r²SCAN", "before_relaxation": {"source": "a calculated one from the Alexandria database", "space_group": "P4/mmm", "cell": {"a": 3.681, "c": 4.068}, "sites": [["V", "2e", 0, 0.5, 0.5], ["Zn", "1a", 0, 0, 0], ["Ga", "1c", 0.5, 0.5, 0]]}}, "values": {"formation_energy_eV_per_atom": -0.275, "energy_above_hull_meV_per_atom": 0, "cohesive_energy_eV_per_atom": 3.69, "band_gap_eV": 0.0, "states_at_fermi_level_per_eV_per_atom": 0.33, "unenhanced_sommerfeld_coefficient_mJ_per_K2_per_mol_of_atoms": 0.79, "density_g_per_cm3": 7.01, "volume_Å3_per_atom": 14.03, "magnetic_order": "antiferromagnetic", "kind_of_order_is_decided_in_this_method": true, "net_moment_μB_per_formula_unit": 0.0, "dimensions_of_bonding": 3, "is_polar": false, "nearest_neighbours_Å": {"V–V": 2.65, "Zn–Ga": 2.65}, "neighbours": {"V": "4 V at 2.65 Å, 4 Zn at 2.74 Å and 4 Ga at 2.74 Å [cuboctahedron]", "Zn": "4 Ga at 2.65 Å and 8 V at 2.74 Å [cuboctahedron]", "Ga": "4 Zn at 2.65 Å and 8 V at 2.74 Å [cuboctahedron]"}, "shortest_distances_of_other_pairs_Å": {"Zn–Zn": 3.75, "Ga–Ga": 3.75}, "lowest_mixture_of_other_formulas": [{"formula": "V3Ga", "space_group": "Fm-3m", "share_of_atoms": 0.333, "formation_energy_eV_per_atom": -0.278, "structure_is_from": "our own calculations"}, {"formula": "VGa", "space_group": "P4/mmm", "share_of_atoms": 0.333, "formation_energy_eV_per_atom": -0.301, "structure_is_by_analogy": true}, {"formula": "VZn3", "space_group": "Pm-3m", "share_of_atoms": 0.333, "formation_energy_eV_per_atom": -0.106, "structure_is_from": "the Materials Project"}], "energy_above_that_mixture_meV_per_atom": -47}, "run_times": {"relaxation_and_ground_state": ["The learned potential PET-OMat, first guess at the structure, which DFT may not use (4 atoms): 9 s on 4 vCPUs (AMD EPYC).", "r²SCAN single point, 18 runs: from 5 s (4 atoms, 588 k-points, light settings) to 22 s (8 atoms, 784 k-points, spin-polarised) on 4 vCPUs (AMD EPYC), summing to 3.0 min.", "r²SCAN relaxation, 2 runs (4 atoms): 9 s (686 k-points, 5 steps) and 9 s (640 k-points, 6 steps) on 4 vCPUs (AMD EPYC).", "r²SCAN relaxation, 2 runs (6 steps): 10 s (8 atoms, 384 k-points, spin-polarised) and 14 s (4 atoms, 3,718 k-points) on 16 vCPUs (AMD EPYC).", "r²SCAN single point with band energies (8 atoms, 784 k-points, bands at 205 k-points, spin-polarised): 12 s on 16 vCPUs (AMD EPYC).", "Together these used 23 vCPU-minutes."]}}